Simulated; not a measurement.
{"formula": "Ni2ZrAl", "space_group": "Fm-3m", "property": "relaxed structure and ground state", "method": {"name": "LDA", "program": "dft", "in_general": "The crystal is relaxed with density functional theory in a plane-wave PAW code, using LDA, the local density approximation, with spin. DFT starts from a learned potential's guess (PET-MAD or PET-OMat) where that lies near the starting structure, and from the starting structure too where the guess goes far. A few collinear magnetic orders are tried wherever a moment survives, and the relaxation keeps the starting symmetry unless such an order lowers it. All this is at 0 K, for perfectly ordered crystals, without zero-point energy, spin–orbit coupling, a Hubbard U or long-range dispersion forces.", "caveats": ["Its PAW files were made for PBE, and in tests two programs' LDA formation energies typically differed by 0.01 eV per atom, and by 0.02 in oxides."]}, "values": {"volume_Å3_per_atom": 13.49, "density_g_per_cm3": 7.25, "formation_energy_eV_per_atom": -0.635, "band_gap_eV": 0.0, "magnetic_order": "none"}, "structure": {"cell": {"a": 5.999}, "sites": [["Ni", "8c", 0.25, 0.25, 0.25], ["Zr", "4a", 0, 0, 0], ["Al", "4b", 0.5, 0.5, 0.5]], "relaxed_in": "LDA", "starting_structure": "a calculated one from the Materials Project", "before_relaxation": {"space_group": "Fm-3m", "cell": {"a": 6.08}, "sites": [["Ni", "8c", 0.25, 0.25, 0.25], ["Zr", "4a", 0, 0, 0], ["Al", "4b", 0.5, 0.5, 0.5]]}}, "notes_on_the_results": {"notes": ["Relaxed Ni₂ZrAl: space group Fm-3m, 4 atoms in the primitive cell, 13.49 Å³ per atom, 7.25 g/cm³", "Neighbours: Ni has 4 Zr at 2.60 Å, 4 Al at 2.60 Å and 6 Ni at 3.00 Å. Zr has 8 Ni at 2.60 Å and 6 Al at 3.00 Å. Al has 8 Ni at 2.60 Å and 6 Zr at 3.00 Å.", "Formation energy: −0.635 eV per atom, from ferromagnetic fcc Ni (space group Fm-3m), ω-Zr (space group P6/mmm; LDA puts this form 15 meV per atom lower than hcp Zr) and fcc Al (space group Fm-3m).", "Magnetism: no moments. No lower state came from starting with parallel or opposed spins.", "Band gap (LDA): none, so it is a metal. The density of states at the Fermi level, averaged over about 0.1 eV, is 0.80 per eV per atom."]}, "run_times": {"this_calculation": ["LDA single point, 11 runs: from 3 s (4 atoms, 6×6×6 k-mesh, spin-polarised) to 9 s (8 atoms, 432 k-points, spin-polarised, light settings) on 4 vCPUs (AMD EPYC), summing to 49 s.", "LDA relaxation, 2 runs (4 atoms): 5 s (9×9×9 k-mesh, 5 steps) and 9 s (16×16×16 k-mesh, 4 steps) on 4 vCPUs (AMD EPYC).", "LDA single point with band energies (4 atoms, 9×9×9 k-mesh, bands at 145 k-points): 5 s on 4 vCPUs (AMD EPYC).", "Together these used 4.5 vCPU-minutes."]}}